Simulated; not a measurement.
{"formula": "Sb2O3", "space_group": "Pccn", "property": "point defect", "of": {"defect": "S on O's site", "site": ["O", "8e", 0.152, 0.0592, 0.8567]}, "method": {"name": "HSE06 supercell at one k-point, with the atoms held where r²SCAN left them after a search in PBEsol, and corrected for its size", "program": "VASP 6.6.1, with our DFT code for the band gap and the permittivities, and pydefect 0.10.1 for the correction", "known_error": "This sort of defect wasn't checked systematically, but donors' levels deeper than 0.1 eV were 0.3 eV from measured ones on average, and anion vacancies' 0.5 eV; it binds localised holes less deeply than our study in r²SCAN, by up to 2 eV in the widest gaps."}, "notes": ["Charges from +2 to −2 were calculated, in a supercell of 80 atoms whose images lie 10.9 Å apart. There, at one mean-value k-point, away from Γ, VASP relaxed 19 defect structures with PBEsol, and then, with r²SCAN, the best at each charge that the defect held. A relaxation stops, often at its first step in the second functional, once it is predicted to gain under 4 meV more in the first or 8 meV in the second, and that gain is counted. One that runs out of steps may have up to 50 meV left. The size correction (after Kumagai and Oba) uses a static permittivity taken as 13 to over 200 by axis. In our DFT code's perturbation theory with r²SCAN a polar vibration is too near zero in frequency to fix the permittivity, and that vibration is taken as real and very soft. Of two sites it is on the one that is lowest at a charge of 0, by 0.73 eV in PBEsol. Its other charges were started only there, and on another site its levels may differ.", "VASP then ran HSE06 on six of the defect's structures and on the perfect cell, with the atoms held. Those are the states that were stable in r²SCAN or might become so, and the hybrid hasn't tested any other charge. The valence-band top is the perfect cell's highest level, moved by r²SCAN's step from its k-point to the true top, and the gap of 3.2 eV is HSE06's by our DFT code. These values leave out spin–orbit coupling, which hardly changes the ground state's gap.", "An electron that might trap itself beside it wasn't sought. Only the nearest neighbours are listed, so longer bonds may be left out.", "The remaining notes are on the crystal's structure and ground state.", "The gap in r²SCAN is typically 20 to 30% too narrow, by our tests."], "caution": "Some of these results are doubtful; see the notes after them.", "values": {"host_band_gap_eV": 3.19, "stable_charges": null, "transition_levels": [{"charges": "+2/0", "above_valence_band_eV": 0.66, "below_conduction_band_eV": 2.53}, {"charges": "0/-2", "above_valence_band_eV": null, "below_conduction_band_eV": null}]}, "structure": {"cell": {"a": 5.029, "b": 12.519, "c": 5.438}, "sites": [["Sb", "8e", 0.0465, 0.1274, 0.1786], ["O", "4c", 0.25, 0.25, 0.5247], ["O", "8e", 0.152, 0.0592, 0.8567]], "relaxed_in": "r²SCAN", "starting_structure": "a measured one from the Crystallography Open Database"}, "ground_state": {"method": "r²SCAN", "program": "our DFT code", "energy_above_hull_meV_per_atom": 0, "magnetic_order": "none"}, "notes_on_the_results": {"notes": ["The study in r²SCAN has these doubts. At a charge of −2, but for the move of the conduction-band bottom to HSE06's, electrons are bound hardly more deeply than in the perfect crystal, if at all, and may lie on the host. So that charge isn't counted. Whether a charge more negative than 0 is stable isn't known, since that turns on an energy that this method can't give. The hybrid ran only on its structures, so a level beside a charge of −2 isn't settled here either.", "As the Fermi level rises through the gap, the defect's charge seems to go from +2 to 0, then −2. (+2/0) lies 0.66 eV above the valence-band top and 2.53 eV below the conduction-band bottom. It takes more than one electron at once (negative U), and there the charge +1 lies 0.31 eV higher. (0/−2) isn't settled, and came out 2.85 eV above the valence-band top and 0.34 eV below the conduction-band bottom. It takes more than one electron at once (negative U), and there the charge −1 lies 0.20 eV higher.", "Counting from the valence-band top, the study from r²SCAN's energies, in the same gap, has (+2/+1) at 0.57 eV; (+1/0) at 0.59 eV; (0/−2) at 2.71 eV. That study's energy at a charge of +1 isn't plain r²SCAN's, whose self-interaction tends to spread a carrier. The trapped hole's energy is taken from its orbital, as calculated in the same structure without that carrier. Not all of that study's levels are settled.", "At a charge of 0, it has 3 Sb at 2.41 to 2.81 Å and 2 O at 2.92 Å, where O had 3 Sb at 1.99 to 2.55 Å and 2 O at 2.60 to 2.64 Å, and lies 0.4 Å off the site. At a charge of −2, it has 3 Sb at 2.38 to 2.80 Å, where O had 3 Sb at 1.99 to 2.55 Å, and lies 0.5 Å off the site, and one Sb atom has moved 0.9 Å away from the defect's site. At a charge of +2, it has 1 O at 1.70 Å, where O had 2 Sb at 1.99 to 2.02 Å (of which 2 Sb are now 2.43 to 2.80 Å away), and lies 0.6 Å off the site, and one O atom has moved 0.9 Å towards the defect's site.", "At a charge of +2, HSE06 leaves a force of 0.7 eV/Å, net of any in the perfect cell, on an atom, so that state might gain up to some tenths of an eV by relaxing. With self-interaction taken out, the study in r²SCAN traps a hole 0.59 eV from the valence-band top, at a charge of +1. Methods can differ by half an eV or more on such a carrier, even on one structure.", "HSE06 often makes so wide a gap too narrow, by a few tenths of an eV or, in the widest, by over 2 eV, so levels may lie further from one edge or both than is given, and one just inside the true gap may be missed.", "Another form of this crystal is 2 meV per atom lower, so this one may be unstable to a distortion that this supercell can't hold.", "The remaining notes are on the crystal's structure and ground state.", "The crystal's relaxation moved far from the starting structure."]}, "run_times": {"this_property": ["Our DFT code, r²SCAN single point, 2 runs (20 atoms): 8 s (36 k-points) and 15 s (120 k-points) on 4 vCPUs (AMD EPYC).", "Our DFT code, HSE06 single point (20 atoms, 36 k-points): 53 s on 16 vCPUs (AMD EPYC).", "Our DFT code, r²SCAN single point with band energies (20 atoms, 64 k-points, bands at 4 k-points): 12 s on 4 vCPUs (AMD EPYC).", "Our DFT code, r²SCAN DFPT Γ-point phonons, permittivity and Born charges with their ground state (20 atoms, 48 k-points, further k-points of its own for the field's response): 69 s on 16 vCPUs (AMD EPYC).", "Our DFT code, r²SCAN DFPT Γ-point phonons with their ground state (20 atoms, 160 k-points): 1.7 min on 16 vCPUs (AMD EPYC).", "pydefect, finite-size charge corrections, 28 runs: 3 to 11 s each on 4 vCPUs, summing to 2.3 min.", "Its runs, timed or not, include those on the perfect crystal, and the semilocal search for the defect's structures."]}}